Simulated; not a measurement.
{"formula": "CsCo2ScCl8", "space_group": "C2/m", "property": "magnetic ordering temperature, exchange couplings and magnons", "method": {"name": "r²SCAN+U+rVV10 (U = 2.3 eV on Co) fit to collinear orders' energies, with a classical Monte Carlo", "program": "The DFT code and UppASD 6.0.2", "known_error": "On oxides and fluorides with a U it was mostly too low, and came within a quarter of the measured ordering temperature for 7 of 9 in our first test but only 1 of 11 in a second, where it gave 0.1 to 2 times the measured one, and it was far too high for a ferromagnetic iodide."}, "notes": ["These values belong to the calculated collinear order, which may well not be the real one, and another order would have others.", "The couplings are from the energies of collinear orders, with the relaxed crystal held. 16 runs were made, in cells of up to 24 atoms. The k-meshes have 15 to 30 points.", "The model leaves out anisotropy, which can hold a collinear order against a small gain.", "The Curie–Weiss temperature is much rougher than an ordering temperature, and can have the wrong sign where couplings compete.", "A coupling's neighbours are the number of such pairs that an atom of its first site has, on average.", "With the same couplings, quantum spins S would have mean-field and Curie–Weiss temperatures (S + 1)/S times as large as these classical ones.", "With a U the couplings and magnons may still be too strong. Classical spins order too low, which can hide that in the temperature.", "The remaining notes are on the crystal's structure and ground state.", "In our tests on five chlorides and bromides, the gap in r²SCAN with a U was up to 1.5 eV too narrow.", "r²SCAN+U+rVV10 can choose the wrong magnetic order, or give one to a crystal that really has none."], "caution": "Some of these results are doubtful; see the notes after them.", "structure": {"cell": {"a": 10.249, "b": 7.008, "c": 9.503, "beta": 101.02}, "sites": [["Cs", "2a", 0, 0, 0], ["Co", "4i", 0.3939, 0, 0.7015], ["Sc", "2c", 0, 0, 0.5], ["Cl", "4i", 0.2394, 0, 0.4914], ["Cl", "4i", 0.3251, 0, 0.9079], ["Cl", "8j", 0.0382, 0.248, 0.6923]], "relaxed_in": "r²SCAN+U+rVV10 (U = 2.3 eV on Co)", "starting_structure": "a calculated one from the Alexandria database"}, "values": {"neel_temperature_K": null, "mean_field_temperature_K": null, "curie_weiss_temperature_K": -3.3, "model_keeps_the_order": false, "magnon_bandwidth_meV": null, "mean_spins_with_what_they_induce_μB": {"Co": 3.0}, "chief_couplings": [{"pair": "Co–Co", "distance_Å": 4.75, "neighbours": 1, "spins": "opposed", "J_meV": -0.02}, {"pair": "Co–Co", "distance_Å": 5.6, "neighbours": 2, "spins": "opposed", "J_meV": -0.2}, {"pair": "Co–Co", "distance_Å": 5.68, "neighbours": 1, "spins": "opposed", "J_meV": -0.06}, {"pair": "Co–Co", "distance_Å": 6.21, "neighbours": 4, "spins": "parallel", "J_meV": 0.05}, {"pair": "Co–Co", "distance_Å": 7.01, "neighbours": 2, "spins": "parallel", "J_meV": -0.18}, {"pair": "Co–Co", "distance_Å": 8.25, "neighbours": 1, "spins": "opposed", "J_meV": -0.21}]}, "ground_state": {"method": "r²SCAN+U+rVV10", "program": "dft", "energy_above_hull_meV_per_atom": 82, "magnetic_order": "antiferromagnetic"}, "notes_on_the_results": {"notes": ["They are fitted to E = −Σ J e·e over pairs of unit vectors, so a positive J favours parallel spins. There are 7 couplings, out to 8.2 Å, which take in those of longer bonds. Of the couplings, 1 is too small to tell from none, and taken as none. The fit misses the energies by 0.00 meV per spin, where those energies span 0.72 meV per spin.", "All of one atom's couplings add up to: Co +0.52 meV. In such a sum each counts as positive where it favours this order. In the model, parallel spins lie 0.68 meV per spin above this order, with the structure held.", "Cooled in UppASD, the model ends in a spiral or canted state, 0.12 meV per spin below this order. That gain is 31.8% of the cooled state's energy. In that state the Co–Co pairs at 5.60 Å that are opposed in this order have a mean cosine of −0.42, and the Co–Co pairs at 7.01 Å that are parallel in this order have a mean cosine of −0.65.", "In a classical Monte Carlo (UppASD) the cooled state orders at 1.5 K, against 2.9 K in mean field. Since that state isn't the collinear order that was calculated, neither of its temperatures is given as a value."]}, "run_times": {"this_property": ["r²SCAN+U+rVV10 single point, 2 runs (12 atoms, 30 k-points, spin-polarised): 21 to 31 s each on 4 vCPUs (Intel Xeon).", "r²SCAN+U+rVV10 single point, 14 runs (24 atoms, spin-polarised): from 7 s (18 k-points) to 30 s (16 k-points) on 16 vCPUs, summing to 4.2 min.", "UppASD, classical Heisenberg Monte Carlo temperature scan with the model's ground state (2 spins and 11 couplings per cell, supercells of some thousands of spins): 49 s on 16 vCPUs (AMD EPYC).", "Together these used 83 vCPU-minutes."]}}